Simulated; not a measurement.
{"property": "binding of a point defect to a dislocation", "host": "BP", "host_structure": "zinc-blende", "dislocation": "30° Shockley partial", "burgers_vector": "1/6⟨112⟩, 1.85 Å long", "line": "⟨110⟩", "glide_plane": "{111}", "core": "P core", "form": "glide set, with its core atoms paired along the line", "defect": "interstitial F", "series": ["Interstitials at the 30° Shockley partial (P core) in BP, by defect", "Interstitial F at the dislocations of BP, by dislocation"], "definition": "The defect's energy in the perfect crystal less that at its best place found at the core, each over the same cell without it, so that a positive value means attraction. The defect is defined by the atoms added and removed, and may take any shape. The main value has the Fermi level at the middle of each method's own gap, and on each side the charge that HSE06 makes stable there, among those found. The cores' own bands keep their filling.", "cell": "A periodic cell of 576 atoms, 12.8 Å long along the line, has two straight dislocations of opposite sign, joined by a ribbon of intrinsic stacking fault. Each lies 15 Å from the nearest other, and the cell was strained to cancel its mean stress, except along the line. The two cores are chemically unlike, and can carry opposite charges, which shifts each one's electrostatic potential. One dislocation takes the defect.", "method": "Plane-wave PAW DFT in our DFT code, at 0 K, with no vibrations or spin–orbit coupling. Every run has a cutoff of 330 eV (the middle of its fade, and below the program's default for many elements) and Gaussian smearing of 0.01 eV. r²SCAN relaxed the structures, at its own lattice. The values in HSE06 and a dielectric-dependent r²SCAN hybrid (11.4% exact exchange, which is 1/ε∞ in r²SCAN) are single points on those. Each supercell's energy follows our DFT code's search for lower electronic states, magnetic ones included. The reference is a perfect supercell of 576 atoms with the same length along the line. Forces are under 0.02 eV/Å, at the k-point (¼, ¼, ¼). Charged cells have Kumagai and Oba's correction, with r²SCAN's static permittivity (a mean of 8.8), and the two cells are aligned by the potential at the atoms farthest from the cores. A charge counts only where our own test finds its carriers bound to the defect, and not spread through the cell or along a core. A carrier that only a hybrid's own relaxation would trap is missed.", "search": "At the core the learned potential PET-MAD made 96 relaxations, from unlike hollows and other places and from random leaps. At each charge of the main search another learned potential relaxed 76 starts. DFT relaxed 12 structures: the lowest of those, and at other charges its own lowest and some with a bond opened. The perfect crystal was searched likewise, with 10 in DFT.", "known_errors": "This kind of calculation missed its small check against measurements. In Si, r²SCAN binds neutral O 44% and neutral B 90% more strongly than measured, and neutral Au 53% more weakly, though measurements average over sites. A weaker check of sites, mostly against images of nitride alloys, passed with 9 of 10: in eight cases in GaN, AlN and diamond (four from one experiment) r²SCAN puts the solute on the observed side of the core, as its size alone would, and in GaN it picks the dislocation that gathers more Al, but not the one that gathers more Mg. Binding energies in other hosts, and the charge levels, are unchecked. In 15 repeats, a cell with 1.8 times the atoms changed r²SCAN's binding by 0.025 eV (3%) on average, and by up to 0.08 eV (20%) for a charged dopant in GaAs. In 5, a longer line changed it by 0.016 eV (1%) on average. In 29 random cases, two searches from different seeds, one twice as wide and neither with exchanges of atoms, gave main values within 0.05 eV in 25. For a vacancy and an interstitial in SiC they differed by 0.6 and 0.7 eV (19 and 66%). In 6 cases the energy at some charge differed by over 0.1 eV, so the other charges and the levels are less sure. On 67 bindings in 14 semiconductors, r²SCAN in VASP differed by 0.024 eV (2%) on average, and at most by 0.18 eV (43%), for Cu in InP. That leaves out five in which VASP ended in another spin state, and those in which it gave no value. In 58 tests of r²SCAN, PBEsol and RPBE on small cells, these settings gave forces within 0.5% of those at 600 eV with the default cores.", "doubts": ["A charged defect's binding here includes the electrostatic potential of a charged line, which depends on the distance to the other core, and in a real crystal on its screening."], "charge": {"at_the_core": -1, "in_the_perfect_crystal": 1}, "binding_energy_eV": {"r²SCAN": 3.43, "HSE06": 3.25, "dielectric-dependent r²SCAN hybrid": 3.39}, "agreement": "All find attraction. They span 0.18 eV, or 5% of their mean size.", "by_charge": {"+3": {"r²SCAN at the core": "leaves holes in a band", "r²SCAN in the perfect crystal": "not calculated"}, "+1": {"r²SCAN at the core": "1 B + 1 P at 1.56–1.75 Å, 0.0 μB, and metastable, as freeing carriers to a band gains 0.24 eV", "r²SCAN in the perfect crystal": "1 B + 1 P at 1.50–1.65 Å, 0.0 μB"}, "0": {"r²SCAN at the core": "1 B at 1.44 Å, 1.0 μB, and metastable, as freeing carriers to a band gains 0.64 eV", "r²SCAN in the perfect crystal": "1 B at 1.43 Å, 1.0 μB"}, "−1": {"r²SCAN at the core": "2 P + 2 B at 1.99–2.32 Å, 0.0 μB", "r²SCAN in the perfect crystal": "1 B at 1.39 Å, 0.0 μB", "binding_eV": {"r²SCAN": 4.08, "HSE06": 4.13}}, "−3": {"r²SCAN at the core": "leaves electrons in a band", "r²SCAN in the perfect crystal": "leaves electrons in a band"}}, "charge_levels": {"about": "Transitions between the charges that count, in eV above the perfect crystal's valence edge, so with no shallow, hydrogen-like ones. HSE06 has only the charges that r²SCAN makes stable, or nearly so, in or near its gap, at the core or in the crystal. The core's are given only within the window in which the clean core stays neutral, as judged by the clean array's bands and by opening a bond to trap two carriers.", "r²SCAN": {"crystal's_gap": 1.42, "in_the_perfect_crystal": {"+1/0": 0.71, "0/−1": 1.36}, "window": [0.15, 1.15], "at_the_core": "none found", "binding_eV_with_the_Fermi_level_at_the_window's_ends": [2.31, 3.87]}, "HSE06": {"crystal's_gap": 1.96, "in_the_perfect_crystal": {"+1/0": 1.09, "0/−1": 1.75}, "window": [0.16, 1.68], "at_the_core": {"+1/−1": 0.22}, "binding_eV_with_the_Fermi_level_at_the_window's_ends": [1.72, 4.05]}}, "by_place": {"about": "r²SCAN's binding at each unlike place that it relaxed, with the charge −1 there and in the perfect crystal.", "columns": ["x from the core's middle (Å)", "y", "the clean site's volume (% over the crystal's)", "nearest atoms", "binding (eV)"], "rows": [[-0.1, -0.7, 6.1, "2 P + 2 B at 1.99–2.32 Å", 4.08], [0.3, 1.8, 4.3, "1 B at 1.40 Å", 2.33], [0.2, 1.6, 5.9, "1 B at 1.41 Å", 2.29], [0.6, 1.8, 5.9, "1 B + 1 P at 1.51–1.77 Å", 1.84]]}, "structures_in_r²SCAN": {"about": "Of the main states. Atoms are given in Å from the guest, with z along the line, and at the core y normal to {111}. The crystal's nearest neighbours are 1.96 Å apart. An interstitial's clean site is the six nearest atoms of the clean cell. A Löwdin charge depends on its basis, and suits only a comparison of the two places.", "clean_core": {"period_ang": 6.42, "in_6.42_ang_of_line": {"rings_of_3_4_5_or_7_atoms": {"5": 3}, "atoms_without_their_four_usual_neighbours": {"P bonded to 3 B and 1 P": 2}}, "shortest_and_longest_bonds_ang": {"B–P": [1.9, 2.08], "P–P": [2.35, 2.35]}, "least_and_greatest_bond_angle_deg": [92, 123]}, "at_the_core": {"ang_from_the_core's_middle": 0.7, "side": "the extra half-plane's (compressed)", "clean_site's_Voronoi_volume_percent_over_the_crystal's": 6.1, "electron's_potential_energy_at_the_clean_site_over_the_far_atoms'_eV": -0.6, "nearest_atoms": "2 P + 2 B at 1.99–2.32 Å", "host_atoms_that_moved_over_0.3_bonds": 0, "Lowdin_charge_e": -0.54, "moment_added_to_the_cell_muB": 0.0, "charge_correction_eV": 0.1, "atoms": ["F 0.00 0.00 0.00", "P 0.00 -0.21 -1.98", "P -0.02 -0.21 2.07", "B -1.72 0.62 -1.40", "B 1.70 0.60 1.46", "P 2.60 -0.04 -0.21", "P -2.60 -0.04 0.27", "B 1.74 0.60 -1.90", "B 0.00 -2.12 -1.65", "B -1.75 0.63 1.95", "B -0.02 -2.11 1.68", "P 0.88 -2.67 -0.01", "P -1.45 2.56 -0.99", "P 1.48 2.53 1.06", "B 0.48 3.16 -0.66", "B 2.70 -2.00 -0.14", "B -2.71 -2.02 0.17"]}, "in_the_perfect_crystal": {"nearest_atoms": "1 B + 1 P at 1.50–1.65 Å", "host_atoms_that_moved_over_0.3_bonds": 0, "Lowdin_charge_e": -0.26, "moment_added_to_the_cell_muB": 0.0, "charge_correction_eV": 0.11, "atoms": ["F 0.00 0.00 0.00", "B -0.38 -1.45 0.04", "P -0.41 1.60 0.04", "B 1.50 1.88 0.04", "P 0.56 -1.78 -1.62", "P 0.55 -1.77 1.71", "B -1.35 1.78 -1.59", "B -1.35 1.77 1.68", "P -2.29 -1.67 0.04", "B 2.35 -0.96 -1.55", "P 2.35 1.05 -1.55", "B 2.36 -0.96 1.63", "P 2.35 1.05 1.64", "B -0.40 -0.97 -3.15", "P -0.38 1.03 -3.14", "B -0.40 -0.97 3.23", "P -0.38 1.02 3.23"]}}, "run_times": ["r²SCAN relaxation of the host alone in the dipole's cell, with a search for lower electronic states, in our DFT code (576 atoms): 23 s on one H100.", "a search of a defect's sites and shapes, with the learned potential PET-MAD, 2 runs (576 atoms): 416 to 708 s each on 16 vCPUs (AMD EPYC 9755).", "r²SCAN relaxation of the defect in the dipole's cell, with a search for lower electronic states, in our DFT code, 12 runs (577 atoms): 20 to 38 s each on one H100.", "relaxations with a learned potential, and not DFT, 10 runs (577 atoms): 10 to 24 s each on one shared H100.", "r²SCAN relaxation of the host after the guest has left, in the dipole's cell, with a search for lower electronic states, in our DFT code (576 atoms): 19 s on one H100.", "HSE06 single point of the defect in the dipole's cell, with a search for lower electronic states, in our DFT code, 2 runs (577 atoms): 32 to 33 s each on one H100.", "HSE06 single point of the host alone in the dipole's cell, with a search for lower electronic states, in our DFT code (576 atoms): 33 s on one H100.", "r²SCAN relaxation of carriers that the clean core traps, in the dipole's cell, with a search for lower electronic states, in our DFT code, 2 runs (576 atoms): 20 to 26 s each on one H100.", "HSE06 single point of carriers that the clean core traps, in the dipole's cell, with a search for lower electronic states, in our DFT code (576 atoms): 36 s on one H100.", "dielectric-dependent r²SCAN hybrid single point of the defect in the dipole's cell, with a search for lower electronic states, in our DFT code (577 atoms): 41 s on one H100.", "dielectric-dependent r²SCAN hybrid single point of the host alone in the dipole's cell, with a search for lower electronic states, in our DFT code (576 atoms): 44 s on one H100.", "r²SCAN relaxation of the host alone in the perfect supercell, with a search for lower electronic states, in our DFT code (576 atoms): 20 s on one H100.", "r²SCAN relaxation of the defect in the perfect supercell, with a search for lower electronic states, in our DFT code, 10 runs (577 atoms): 19 to 36 s each on one H100.", "HSE06 single point of the defect in the perfect supercell, with a search for lower electronic states, in our DFT code, 3 runs (577 atoms): 32 to 35 s each on one H100.", "HSE06 single point of the host alone in the perfect supercell, with a search for lower electronic states, in our DFT code (576 atoms): 32 s on one H100.", "dielectric-dependent r²SCAN hybrid single point of the defect in the perfect supercell, with a search for lower electronic states, in our DFT code (577 atoms): 39 s on one H100.", "dielectric-dependent r²SCAN hybrid single point of the host alone in the perfect supercell, with a search for lower electronic states, in our DFT code (576 atoms): 41 s on one H100."]}